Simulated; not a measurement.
{"formula": "BaPd2As2", "space_group": "P4/mmm", "property": "vacancy", "of": {"defect": "Pd vacancy", "charge": 0}, "method": {"name": "r²SCAN supercell, relaxed in a fixed cell", "program": "dft", "known_error": "In 25 pure metals the vacancy's energy was 0.3 eV from the measured one on average and up to 1.1 eV off; no alloy or metallic compound was checked, and of magnetic compounds only two oxides, whose O vacancies were 0.3 and 0.9 eV too high."}, "notes": ["It is in a supercell of 50 atoms that repeats every 11.4 Å.", "In the compound the chemical potential of Pd is at most its element's, and wherever it is lower, the vacancy costs less by as much."], "values": {"formation_energy_with_its_atom_put_in_its_element_eV": 0.86, "the_same_with_no_atom_moved_eV": 0.94, "element_as": "fcc Pd (space group Fm-3m, ferromagnetic in r²SCAN, unlike the real metal; the moments lower that metal by about 10 meV per Pd atom)", "change_of_net_moment_muB": 0.0}, "structure": {"cell": {"a": 4.376, "c": 5.822}, "sites": [["Ba", "1a", 0, 0, 0], ["Pd", "2e", 0, 0.5, 0.5], ["As", "2h", 0.5, 0.5, 0.2729]], "relaxed_in": "r²SCAN", "starting_structure": "a calculated one from the Materials Project"}, "ground_state": {"method": "r²SCAN", "program": "dft", "energy_above_hull_meV_per_atom": 0, "magnetic_order": "none"}, "notes_on_the_results": {"notes": ["Relaxing moves the nearest atoms: 4 As by 0.01 Å inwards.", "A learned potential (PET-OMat) gave DFT its first guess, and found no other low minimum by pushing the atoms around this vacancy."]}, "run_times": {"this_property": ["The learned potential PET-OMat, relaxations of a supercell with a vacancy (49 atoms, 1 defect position): 19 s on 16 vCPUs (Intel Xeon).", "r²SCAN relaxation in a fixed cell, 2 runs (3×3×3 k-mesh): 41 s (50 atoms, 4 steps) and 48 s (49 atoms, 5 steps) on 16 vCPUs (AMD EPYC).", "r²SCAN single point, 4 runs (49 atoms): from 35 s (3×3×3 k-mesh) to 1.8 min (5×5×5 k-mesh) on 16 vCPUs (AMD EPYC), summing to 4.3 min.", "r²SCAN single point, 2 runs (5 atoms): 12 s (270 k-points) and 28 s (1,250 k-points) on 4 vCPUs (AMD EPYC).", "Together these used 1.7 vCPU-hours.", "Its runs, timed or not, include those on the perfect crystal, but not any shared ones behind its element's energy."]}}